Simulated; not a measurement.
{"formula": "YFe2Si3", "space_group": "Cmcm", "property": "orbital make-up of the electronic states", "method": {"name": "r²SCAN, with Löwdin's projections of the states", "program": "our DFT code", "known_error": "In our tests on 61 crystals, our DFT code and VASP agreed within 0.05 eV on a centre and 1 point on a share nine times in ten, but another choice of orbitals often changes a share by 10 to 60% of itself, and typically moves a centre by 0.1 eV, or by 0.3 for an early metal's d and 0.7 for a metal's p."}, "notes": ["Our DFT code projects the states on free atoms' orbitals, made orthogonal by Löwdin's method, and our own script averages over energy, so counts and shares are approximate.", "A shell's centre is the mean energy of the middle 80% of its filled states, over all its element's atoms, and its marks are the means around their 10% and 90% points. Its count includes its share of the bonds, so a formally empty shell has one too.", "Energies are from the Fermi level, and states are counted down to −12 eV, or −17 for Y 4d and Si 3p. A shell may have gaps between its marks, so its centre is a mean and needn't be a level. Weight in a distant band can pull a mark far out, and the centre too.", "Densities of states are of both spins, and are converged to about 5%, except beside narrow peaks and in dips. Those at the Fermi level are averaged over about 0.1 eV, so beside a steep edge they take in its tail.", "The rest of the states lies in shells that aren't named, such as most elements' outer s, or in no orbital, as between the atoms. Most metals' empty p shells aren't projected on, so their neighbours' counts and shares take in part of that weight.", "The d shell of Y is wide enough to take in part of the neighbours' states, so its weight in the filled states and at the Fermi level can be too high.", "The remaining notes are on the crystal's structure and ground state.", "r²SCAN puts the magnetic metals Cr, Fe and Co too low in energy beside many of their compounds, so one that has been made can seem unstable, most of all where that element is among its competing phases.", "r²SCAN can give a metal moments that are too large, or that the real one lacks, and can choose the wrong order."], "values": {"filled_shells": {"Y 4d": {"electrons_per_atom": 2.3, "centre_eV": -3.11, "lower_mark_eV": -8.8, "upper_mark_eV": -0.6}, "Fe 3d": {"electrons_per_atom": 7.1, "centre_eV": -2.67, "lower_mark_eV": -5.1, "upper_mark_eV": -1.0}, "Si 3p": {"electrons_per_atom": 2.9, "centre_eV": -4.75, "lower_mark_eV": -9.0, "upper_mark_eV": -1.7}}, "states_at_the_fermi_level_per_eV_per_atom": 0.48, "mean_states_per_eV_per_atom_in_ranges_from_the_fermi_level": {"−1.5 to 0 eV": 0.5, "−0.3 to 0 eV": 0.36, "0 to 0.3 eV": 0.54, "0 to 1.5 eV": 0.62}, "shares_at_the_fermi_level_percent": {"Fe 3d": 54, "Y 4d": 22, "Si 3p": 16, "the rest": 9}, "states_at_the_fermi_level_per_eV_per_atom_of_its_element": {"Y 4d": 0.63, "Fe 3d": 0.77, "Si 3p": 0.15}}, "structure": {"cell": {"a": 9.495, "b": 7.397, "c": 4.943}, "sites": [["Y", "4c", 0, 0.1669, 0.25], ["Fe", "8e", 0.2983, 0, 0], ["Si", "4c", 0, 0.569, 0.25], ["Si", "8g", 0.1868, 0.7827, 0.25]], "relaxed_in": "r²SCAN", "starting_structure": "a calculated one from the Alexandria database"}, "ground_state": {"method": "r²SCAN", "program": "our DFT code", "energy_above_hull_meV_per_atom": 61, "magnetic_order": "antiferromagnetic"}, "notes_on_the_results": {"notes": ["Within 1.5 eV of the Fermi level the density of states, per eV and atom and averaged over about 0.1 eV, is highest (0.86) at −1.25 eV. Within 1.5 eV of the Fermi level it is lowest (0.26) at −0.50 eV."]}, "run_times": {"this_property": ["Our DFT code, r²SCAN single point with density of states (12 atoms, 252 k-points, 1,573-point k-mesh for the density of states, spin-polarised): 2.7 min on 16 vCPUs (Intel Xeon)."]}}